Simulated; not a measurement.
{"material": "Ir(111) on HfO₂(001) (tetragonal zirconia structure)", "family": "metal films on oxides and halides", "design": {"metal": "Ir(111)", "substrate": "t-HfO2(001)"}, "interface": "Ir(111) on HfO₂(001) (tetragonal zirconia structure)", "metal_structure": "fcc", "model": "A clean film on a clean face, at 0 K. It is strained to a common cell with at least six of its atoms to a layer, and never to a smaller one or a multiple of that, even where the two lattices match, so it usually meets the face at many different sites. The work of adhesion is the work to part them, or twice the metal's surface energy if that is less. The contact angle follows from it by the Young–Dupré equation.", "method": "r²SCAN+rVV10 with PAW at 450 eV, in the DFT code. The learned potential PET-MAD searched for the face's reconstruction and the film's placing, and DFT relaxed the lowest that it found, with the ceramic's lower half held and the film's outer layers rigid. There is no dipole correction. Each material's crystal and surface energy, and an insulator's band edges, were calculated once beforehand, and aren't among this design's timed runs.", "check_against_measurements": {"summary": "The work of adhesion was compared with published wetting, mostly read at second hand (Harding 1970, Ogino 1973, Li 1992, Gladkikh 2015, and others). Nearly all is of liquid drops, whose works were divided by 0.78, the median ratio of the liquids' measured tensions to the calculated surface energies. On 46 pairs, changes were 0.73 J/m² off, against 0.84 for predicting none, but changes of substrate alone were no better than predicting none, and Fe, Co and Ni on silica came out about 1 J/m² too low. So the least change is supported only for a change of metal. A single contact angle, fitted to all pairs, does better, at 0.60. Pairs that reacted in the laboratory were left out, though some are allowed here, such as Ti on MgO. The angle was not scored, and the height and the barrier are unchecked. Three pairs that were found later, on Y₂O₃ and BaTiO₃, were missed by 0.4 to 0.6 J/m², and leave those figures nearly as they are. Only 16 of the listed crystals were compared, so the rest are unchecked, as are films of Sb, Bi and compounds.", "properties": {"work of adhesion": {"bar": "missed, with an error in a change of 0.73 J/m² where at most 0.45 was allowed, and 73% of signs right where 80% were needed", "least_change_taken_as_resolved": "0.8 J/m²"}}, "failed": {"a work of adhesion's change between two substrates": "an error in a change of 0.68 J/m², against a bar of 0.45 and 0.60 for predicting no change"}}, "work_of_adhesion_J_per_m2": 1.29, "work_to_part_J_per_m2": 1.29, "work_to_part_before_sides_relax_J_per_m2": 1.87, "work_to_part_by_PET_MAD_J_per_m2": 0.81, "given_back_as_sides_relax_J_per_m2": {"film": 0.08, "ceramic": 0.49}, "contact_angle_degrees": 124, "metal_surface_energy_J_per_m2": 2.91, "ceramic_surface_energy_mean_of_both_faces_J_per_m2": 1.74, "first_layer_above_highest_ceramic_atom_angstrom": 2.01, "first_layer_to_nearest_ceramic_atom": {"Ir–O": {"least_angstrom": 2.04, "mean_angstrom": 2.57, "film_atoms": 12, "film_atoms_near_the_least": 6, "near_means_within_angstrom": 0.35}, "Ir–Hf": {"least_angstrom": 2.82, "mean_angstrom": 3.24, "film_atoms": 12, "film_atoms_near_the_least": 6, "near_means_within_angstrom": 0.35}}, "in_the_top_angstrom_of_a_cell_of_the_bare_face": "1 O and 1 Hf", "area_angstrom2": 76.4, "film_principal_strains": [0.0349, -0.0336], "angle_as_laid_between_film_shortest_in_plane_bond_and_face_shortest_repeat_degrees": 0.0, "k_mesh": [4, 3, 1], "electron_barrier_with_HSE06_edges_eV": 2.51, "ceramic_HSE06_gap_on_its_mesh_eV": 6.36, "barrier_range_over_the_middle_atoms_eV": 0.44, "barrier_definition": "The bulk's HSE06 conduction edge, lined up on the electrostatic potential at the slab's middle atoms, less the slab's r²SCAN+rVV10 Fermi level. The range is the span of those atoms' line-ups. That span is between single sites of a thin, relaxed slab, and isn't the mean's error. In 173 test designs the innermost atoms alone moved the mean by at most about 0.25 eV.", "bulk_HSE06_and_r2SCAN_edges_seconds_on_16_CPUs": 11, "structure_relaxed_by_PET_MAD": {"cell_angstrom": [[3.569, 7.137, 0.0], [-7.137, 7.137, 0.0], [0.0, 0.0, 29.434]], "elements": ["O", "O", "O", "O", "O", "O", "Hf", "Hf", "Hf", "Hf", "Hf", "Hf", "O", "O", "O", "O", "O", "O", "O", "O", "O", "O", "O", "O", "Hf", "Hf", "Hf", "Hf", "Hf", "Hf", "O", "O", "O", "O", "O", "O", "O", "O", "O", "O", "O", "O", "Hf", "Hf", "Hf", "Hf", "Hf", "Hf", "O", "O", "O", "O", "O", "O", "O", "O", "O", "O", "O", "O", "Hf", "Hf", "Hf", "Hf", "Hf", "Hf", "O", "O", "O", "O", "O", "O", "Ir", "Ir", "Ir", "Ir", "Ir", "Ir", "Ir", "Ir", "Ir", "Ir", "Ir", "Ir", "Ir", "Ir", "Ir", "Ir", "Ir", "Ir", "Ir", "Ir", "Ir", "Ir", "Ir", "Ir", "Ir", "Ir", "Ir", "Ir", "Ir", "Ir", "Ir", "Ir", "Ir", "Ir", "Ir", "Ir", "Ir", "Ir", "Ir", "Ir", "Ir", "Ir", "Ir", "Ir", "Ir", "Ir", "Ir", "Ir"], "positions_angstrom": [[-1.844, 3.571, 5.5], [-1.844, 7.14, 5.5], [-1.844, 10.708, 5.5], [-5.413, 7.14, 5.5], [1.724, 3.571, 5.5], [1.724, 7.14, 5.5], [-0.062, 10.708, 6.44], [-3.631, 7.139, 6.44], [-3.631, 10.708, 6.44], [3.506, 7.139, 6.44], [-0.062, 3.571, 6.44], [-0.062, 7.139, 6.44], [-3.628, 5.355, 7.374], [-3.628, 8.924, 7.374], [-3.628, 12.492, 7.374], [-0.059, 1.786, 7.374], [-0.059, 5.355, 7.374], [-0.059, 8.924, 7.374], [-1.828, 3.57, 8.092], [-1.828, 7.139, 8.092], [-1.828, 10.708, 8.092], [-5.396, 7.139, 8.092], [1.741, 3.57, 8.092], [1.741, 7.139, 8.092], [-1.78, 5.355, 9.068], [-1.78, 8.923, 9.068], [-5.349, 5.355, 9.068], [-5.349, 8.923, 9.068], [1.788, 5.355, 9.068], [-1.78, 1.786, 9.068], [-3.569, 5.353, 10.091], [-3.569, 8.922, 10.091], [-3.569, 12.49, 10.091], [0.0, 1.784, 10.091], [-0.0, 5.353, 10.091], [-0.0, 8.922, 10.091], [-1.782, 3.56, 10.682], [-1.779, 7.118, 10.71], [-1.794, 10.718, 10.73], [-5.353, 7.125, 10.806], [1.782, 3.537, 10.733], [1.78, 7.147, 10.727], [-3.553, 3.602, 11.667], [-3.53, 7.112, 11.682], [-3.569, 10.676, 11.706], [-7.16, 7.086, 11.691], [-0.007, 3.45, 11.689], [-0.0, 7.103, 11.69], [-3.586, 5.376, 12.728], [-3.474, 8.87, 12.674], [-3.817, 12.478, 12.669], [-0.083, 1.679, 12.741], [-0.022, 5.272, 12.664], [-0.104, 8.944, 12.669], [-1.843, 3.526, 13.25], [-1.727, 7.105, 13.405], [-1.889, 10.798, 13.409], [-5.442, 7.09, 13.728], [1.711, 3.412, 13.407], [1.553, 7.11, 13.44], [-1.699, 5.288, 14.222], [-1.904, 8.95, 14.232], [-1.719, 12.424, 14.588], [-5.564, 8.907, 14.573], [1.763, 5.257, 14.236], [1.555, 8.924, 14.258], [-3.364, 4.981, 15.265], [-3.6, 9.16, 15.237], [-3.679, 12.197, 15.248], [-0.335, 2.087, 15.277], [0.008, 4.973, 15.228], [-0.162, 9.239, 15.242], [-1.965, 16.557, 17.426], [-0.547, 14.212, 17.409], [0.884, 11.894, 17.254], [-4.608, 16.557, 17.264], [-3.167, 14.242, 17.422], [-1.741, 11.864, 17.422], [-0.203, 9.419, 17.326], [-5.844, 14.219, 17.365], [-0.811, 19.013, 17.242], [0.642, 16.568, 17.237], [2.14, 14.217, 17.364], [-3.529, 19.056, 17.309], [-2.14, 18.232, 19.478], [-0.638, 15.786, 19.586], [0.854, 13.402, 19.562], [-4.82, 18.195, 19.434], [-3.32, 15.816, 19.583], [-1.831, 13.401, 19.593], [-0.334, 11.004, 19.528], [-5.99, 15.833, 19.504], [-4.507, 13.416, 19.566], [-3.035, 11.0, 19.538], [2.02, 15.819, 19.502], [-3.612, 20.562, 19.559], [-2.258, 19.747, 21.72], [-0.771, 17.368, 21.72], [0.716, 14.989, 21.72], [2.203, 12.61, 21.72], [-3.447, 17.368, 21.72], [-1.96, 14.989, 21.72], [-0.473, 12.61, 21.72], [1.014, 10.231, 21.72], [-4.637, 14.989, 21.72], [-3.15, 12.61, 21.72], [-1.663, 10.231, 21.72], [-0.176, 7.852, 21.72], [-2.059, 16.575, 23.934], [-0.572, 14.196, 23.934], [0.915, 11.817, 23.934], [-4.736, 16.575, 23.934], [-3.249, 14.196, 23.934], [-1.762, 11.817, 23.934], [-0.275, 9.438, 23.934], [-5.925, 14.196, 23.934], [-0.87, 18.954, 23.934], [0.617, 16.575, 23.934], [2.104, 14.196, 23.934], [-3.546, 18.954, 23.934]]}, "structure_relaxed_by_DFT": {"cell_angstrom": [[3.569, 7.137, 0.0], [-7.137, 7.137, 0.0], [0.0, 0.0, 29.434]], "elements": ["O", "O", "O", "O", "O", "O", "Hf", "Hf", "Hf", "Hf", "Hf", "Hf", "O", "O", "O", "O", "O", "O", "O", "O", "O", "O", "O", "O", "Hf", "Hf", "Hf", "Hf", "Hf", "Hf", "O", "O", "O", "O", "O", "O", "O", "O", "O", "O", "O", "O", "Hf", "Hf", "Hf", "Hf", "Hf", "Hf", "O", "O", "O", "O", "O", "O", "O", "O", "O", "O", "O", "O", "Hf", "Hf", "Hf", "Hf", "Hf", "Hf", "O", "O", "O", "O", "O", "O", "Ir", "Ir", "Ir", "Ir", "Ir", "Ir", "Ir", "Ir", "Ir", "Ir", "Ir", "Ir", "Ir", "Ir", "Ir", "Ir", "Ir", "Ir", "Ir", "Ir", "Ir", "Ir", "Ir", "Ir", "Ir", "Ir", "Ir", "Ir", "Ir", "Ir", "Ir", "Ir", "Ir", "Ir", "Ir", "Ir", "Ir", "Ir", "Ir", "Ir", "Ir", "Ir", "Ir", "Ir", "Ir", "Ir", "Ir", "Ir"], "positions_angstrom": [[-1.844, 3.571, 5.5], [-1.844, 7.14, 5.5], [-1.844, 10.708, 5.5], [-5.413, 7.14, 5.5], [1.724, 3.571, 5.5], [1.724, 7.14, 5.5], [-0.062, 10.708, 6.44], [-3.631, 7.139, 6.44], [-3.631, 10.708, 6.44], [3.506, 7.139, 6.44], [-0.062, 3.571, 6.44], [-0.062, 7.139, 6.44], [-3.628, 5.355, 7.374], [-3.628, 8.924, 7.374], [-3.628, 12.492, 7.374], [-0.059, 1.786, 7.374], [-0.059, 5.355, 7.374], [-0.059, 8.924, 7.374], [-1.828, 3.57, 8.092], [-1.828, 7.139, 8.092], [-1.828, 10.708, 8.092], [-5.396, 7.139, 8.092], [1.741, 3.57, 8.092], [1.741, 7.139, 8.092], [-1.78, 5.355, 9.068], [-1.78, 8.923, 9.068], [-5.349, 5.355, 9.068], [-5.349, 8.923, 9.068], [1.788, 5.355, 9.068], [-1.78, 1.786, 9.068], [-3.569, 5.353, 10.091], [-3.569, 8.922, 10.091], [-3.569, 12.49, 10.091], [0.0, 1.784, 10.091], [0.0, 5.353, 10.091], [0.0, 8.922, 10.091], [-1.79, 3.567, 10.674], [-1.778, 7.116, 10.684], [-1.795, 10.719, 10.704], [-5.353, 7.133, 10.77], [1.781, 3.54, 10.706], [1.785, 7.144, 10.707], [-3.566, 3.616, 11.696], [-3.531, 7.122, 11.678], [-3.572, 10.679, 11.723], [-7.151, 7.101, 11.703], [-0.007, 3.479, 11.701], [0.003, 7.111, 11.694], [-3.645, 5.4, 12.717], [-3.481, 8.864, 12.654], [-3.788, 12.489, 12.651], [-0.113, 1.708, 12.709], [-0.023, 5.294, 12.651], [-0.087, 8.936, 12.643], [-1.862, 3.563, 13.243], [-1.733, 7.104, 13.364], [-1.88, 10.768, 13.346], [-5.488, 7.113, 13.656], [1.724, 3.437, 13.349], [1.576, 7.113, 13.403], [-1.674, 5.312, 14.26], [-1.897, 8.932, 14.23], [-1.705, 12.428, 14.498], [-5.562, 8.926, 14.532], [1.776, 5.277, 14.233], [1.556, 8.927, 14.234], [-3.377, 4.954, 15.18], [-3.607, 9.2, 15.162], [-3.653, 12.132, 15.164], [-0.333, 2.125, 15.194], [0.036, 4.839, 15.161], [-0.157, 9.366, 15.155], [-1.975, 16.6, 17.299], [-0.545, 14.211, 17.25], [0.892, 11.913, 17.148], [-4.617, 16.557, 17.158], [-3.169, 14.251, 17.26], [-1.728, 11.856, 17.29], [-0.204, 9.446, 17.201], [-5.848, 14.236, 17.19], [-0.801, 19.01, 17.129], [0.645, 16.592, 17.143], [2.14, 14.227, 17.182], [-3.51, 19.03, 17.201], [-2.14, 18.229, 19.362], [-0.644, 15.788, 19.444], [0.849, 13.418, 19.399], [-4.828, 18.194, 19.319], [-3.313, 15.81, 19.445], [-1.837, 13.413, 19.435], [-0.341, 11.016, 19.4], [-5.991, 15.82, 19.362], [-4.514, 13.427, 19.396], [-3.031, 11.012, 19.405], [2.019, 15.807, 19.354], [-3.613, 20.562, 19.384], [-2.264, 19.75, 21.582], [-0.777, 17.371, 21.582], [0.71, 14.992, 21.582], [2.196, 12.613, 21.582], [-3.454, 17.371, 21.582], [-1.967, 14.992, 21.582], [-0.48, 12.613, 21.582], [1.007, 10.234, 21.582], [-4.643, 14.992, 21.582], [-3.156, 12.613, 21.582], [-1.67, 10.234, 21.582], [-0.183, 7.855, 21.582], [-2.066, 16.578, 23.796], [-0.579, 14.199, 23.796], [0.908, 11.82, 23.796], [-4.742, 16.578, 23.796], [-3.256, 14.199, 23.796], [-1.769, 11.82, 23.796], [-0.282, 9.441, 23.796], [-5.932, 14.199, 23.796], [-0.876, 18.957, 23.796], [0.61, 16.578, 23.796], [2.097, 14.199, 23.796], [-3.553, 18.957, 23.796]]}, "run_times": ["search of a film's placings with PET-MAD (120 atoms): 114 s on 16 vCPUs (AMD EPYC).", "r²SCAN+rVV10 relaxation of a slab, 5 runs (48 to 120 atoms): 39 to 581 s each on 16 vCPUs (AMD EPYC, Intel Xeon).", "r²SCAN+rVV10 levels of a slab (120 atoms): 128 s on 16 vCPUs (AMD EPYC)."]}